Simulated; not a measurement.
{"fragment": "COH", "formula": "CHO", "face": "NbSi₂(10-12)", "about": "Part of a network of reactions for the thermal atomic layer deposition of NbSi2 on itself. The slab was cut from the crystal at rev-vdW-DF2's lattice (a = 4.810, c = 6.607 Å), and is 7.6 Å thick, with its lowest 52% of atoms held and Si outermost. In rev-vdW-DF2 it had the lowest surface energy, by only 1 to 3%, of 24 endings of 6 low-index faces that aren't polar, each in its smallest cell, at chemical potentials midway between those of the film's equilibria with its two neighbouring solids. In rev-vdW-DF2's tests of this slab with Cl, CO and an adatom, a finer k-mesh than the energies' moved an energy of adsorption by up to 0.006 eV (0.5%), a wider cell (where the site was the same) by 0.01 eV (1.0%), and more held layers by 0.03 eV (2.5%), where the percentages are of those energies' mean size.", "method": "Plane-wave PAW DFT. rev-vdW-DF2 made the structures and vibrations, from starts that learned potentials proposed, and r²SCAN+rVV10, optB88-vdW and RPBE are single points on those structures. optB88-vdW is close kin to rev-vdW-DF2, so their agreement shows little, and RPBE has no dispersion, so it binds large fragments too weakly. A star marks what is adsorbed. Each fragment is alone in its cell on a clean face, where a film that grows is crowded and rough. Energies are electronic, with no zero-point energy unless they say so. The slab is Nb27Si60, with its lowest 45 atoms held, in a cell of 1.53 nm² by 22.5 Å, with a dipole correction. Its k-mesh is 2×2 shifted for structures and 3×3 shifted for energies, which are extrapolated from a Gaussian smearing of 0.2 eV. Each energy had a search for lower electronic states. rev-vdW-DF2's also tested for a magnet, and the other methods have spin only where it found one. Free molecules and solids were relaxed in rev-vdW-DF2 too, in cells and meshes of their own, and each method has one cutoff for them and the slab. Atoms count as bonded within 1.22 times the sum of their covalent radii plus 0.1 Å, and hollows of different stacking aren't told apart. Wavenumbers are with the slab held still, so by the reduced mass the stretch of a bond to one of its atoms is too low, by up to about half where that atom is much the lighter.", "search": "The learned potential PET-MAD relaxed 40 starts, which were made by docking it at random sites. It then tried 16 changes to the lowest. Another learned potential relaxed 96 more starts. DFT relaxed 5 of the proposed structures.", "known_errors": ["Against 9 binding energies of H, O and small molecules on Ru, Rh and Ir, derived from measurements, the mean absolute error was 0.33 eV (29% of the mean size) in rev-vdW-DF2, 0.49 (43%) in r²SCAN+rVV10, 0.33 (29%) in optB88-vdW and 0.29 (25%) in RPBE. In rev-vdW-DF2, all of them were too strong. RPBE's error is mostly that of NH₃ and two alkanes, which it binds too weakly or not at all. In rev-vdW-DF2, 7 differences between them of over 0.2 eV (0.61 on average) were 25% off, and 100% had the right sign. So rev-vdW-DF2 missed our pass mark (0.2 eV and 25%, with differences under 50% off and 85% right in sign). Trends between faces are barely tested. No measured case had a halogen, a precursor or a large ligand, or was on Mo or a compound.", "A random 75 early fragments were searched again, about three times as hard and from another seed. In rev-vdW-DF2 that found a state over 0.1 eV lower (3% of a mean formation energy) in 6 of them, by at most 0.8 eV. The larger ones among them had had about 50 to 65 starts on PET-MAD, where later ones have 112."], "first_starts_that_became_something_else_on_PET-MAD": {"CO* + H*": 2}, "formation_energy_eV": {"reaction": "CH4(g) + H2O(g) → COH* + 2.5 H2(g)", "rev-vdW-DF2": 1.82, "r²SCAN+rVV10": 2.01, "optB88-vdW": 1.78, "RPBE": 2.43, "range": "0.65 eV, 32% of their mean size (0.23 eV without RPBE)", "signs": "agree"}, "in_rev-vdW-DF2": {"bonded": "C to 1 Nb and 2 Si", "bonds_to_the_slab_Å": {"C1–Si(s)": [1.85, 1.9], "C1–Nb(s)": [2.37]}, "own_bonds_Å": {"C1–O2": 1.39, "O2–H3": 0.98}, "bader_charge_e": -1.54, "bader_charges_e": {"C1": -1.04, "O2": -1.04, "H3": 0.54}, "work_function_eV": {"clean": 4.98, "with_it": 4.99}, "d_band_centre_of_the_bonded_atoms_when_clean_eV": 0.59, "largest_move_of_a_slab_atom_Å": 0.56, "wavenumbers_cm-1": "126 202 316 333 367 644 1054 1249 3483", "poses_and_their_eV_above_it_on_the_structures_mesh": [["C to 2 Nb and 1 Si", 0.0], ["C to 1 Nb and 2 Si", 0.0], ["C to 1 Nb and 2 Si", 0.03], ["C to 2 Nb and 1 Si; O to 1 Nb", 0.22], ["C to 1 Nb and 2 Si; O to 1 Nb", 0.36]], "structure_Å": "C1 0.00 0.00 0.36; O2 0.49 -0.49 1.55; H3 1.47 -0.55 1.50; Nb(s) -0.13 -1.37 -1.57; Si(s) 0.82 1.31 -0.67; Si(s) -1.88 -0.07 0.09"}, "run_times": ["a search for a fragment's poses with the learned potential PET-MAD (90 atoms): 126 s on 16 vCPUs (AMD EPYC).", "relaxations with a learned potential, and not DFT (90 atoms): 13 s on one shared H100.", "rev-vdW-DF2 relaxation of a slab, 6 runs (87 to 90 atoms): 33 to 300 s each on 16 vCPUs (AMD EPYC, Intel Xeon).", "rev-vdW-DF2 single point on a slab, with a search for lower electronic states, 4 runs (87 to 90 atoms): 16 to 644 s each on 16 vCPUs (AMD EPYC, Intel Xeon).", "r²SCAN+rVV10 single point on a slab, with a search for lower electronic states, 2 runs (87 to 90 atoms): 120 to 126 s each on 16 vCPUs (AMD EPYC).", "optB88-vdW single point on a slab, with a search for lower electronic states, 2 runs (87 to 90 atoms): 36 to 46 s each on 16 vCPUs (AMD EPYC).", "RPBE single point on a slab, with a search for lower electronic states, 2 runs (87 to 90 atoms): 25 to 31 s each on 16 vCPUs (AMD EPYC).", "rev-vdW-DF2 force constants of an adsorbate by finite differences in the DFT code (90 atoms): 246 s on 16 vCPUs (AMD EPYC)."]}